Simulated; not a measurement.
{"formula": "Sc2Co2Ga3", "space_group": "C2/m", "property": "magnetic ordering temperature, exchange couplings and magnons", "method": {"name": "r²SCAN linear response, with a classical Monte Carlo", "program": "The DFT code and UppASD 6.0.2"}, "notes": ["The spins are turned slightly, with all the electrons free to relax, and the energy is mapped on E = −Σ J e·e over pairs of unit vectors, so a positive J favours parallel spins.", "The model leaves out anisotropy, which can hold a collinear order against a small gain.", "The Curie–Weiss temperature is much rougher than an ordering temperature, and can have the wrong sign where couplings compete.", "A coupling's neighbours are the number of such pairs that an atom of its first site has, on average.", "The remaining notes are on the crystal's structure and ground state.", "r²SCAN puts the magnetic metals Cr, Fe and Co too low in energy beside many of their compounds, so one that has been made can seem unstable, most of all where that element is among its competing phases."], "caution": "Some of these results are doubtful; see the notes after them.", "values": {"neel_temperature_K": null, "mean_field_temperature_K": null, "curie_weiss_temperature_K": -125, "model_keeps_the_order": false, "magnon_bandwidth_meV": null, "mean_spins_by_hirshfeld_partitioning_μB": {"Co": 0.49}, "chief_couplings": [{"pair": "Co–Co", "distance_Å": 2.75, "neighbours": 1, "spins": "opposed", "J_meV": -4.88}, {"pair": "Co–Co", "distance_Å": 3.93, "neighbours": 2, "spins": "parallel", "J_meV": -5.32}, {"pair": "Co–Co", "distance_Å": 4.16, "neighbours": 2, "spins": "opposed", "J_meV": -4.12}, {"pair": "Co–Co", "distance_Å": 4.39, "neighbours": 2, "spins": "opposed", "J_meV": -3.91}, {"pair": "Co–Co", "distance_Å": 4.79, "neighbours": 2, "spins": "opposed", "J_meV": 1.06}, {"pair": "Co–Co", "distance_Å": 6.34, "neighbours": 1, "spins": "opposed", "J_meV": -2.89}, {"pair": "Co–Co", "distance_Å": 7.08, "neighbours": 2, "spins": "opposed", "J_meV": -1.13}]}, "structure": {"cell": {"a": 9.192, "b": 3.926, "c": 6.482, "beta": 113.11}, "sites": [["Sc", "4i", 0.3511, 0, 0.2191], ["Co", "4i", 0.3672, 0, 0.8033], ["Ga", "2a", 0, 0, 0], ["Ga", "4i", 0.1339, 0, 0.4499]], "relaxed_in": "r²SCAN", "starting_structure": "a calculated one from the Alexandria database"}, "ground_state": {"method": "r²SCAN", "program": "dft", "energy_above_hull_meV_per_atom": 54, "magnetic_order": "antiferromagnetic"}, "notes_on_the_results": {"notes": ["The state that began with all its spins parallel has lost its moments, and lies 4.8 meV per spin above this order in r²SCAN, which is far less than parallel spins do in the model. So its spins don't follow the model, and none of these values can be relied on.", "In this calculation it is a metal. The spins of Co are given the atoms' own moments, by Hirshfeld's partitioning, since the DFT code's figure for the moment that turns with each is much smaller, or of the other sign. The magnons depend on that choice, and are rough.", "All of one atom's couplings add up to: Co +25.4 meV. In such a sum each counts as positive where it favours this order. The model fades them out between 12 and 24 Å, and each sum is of the faded ones, though the chief couplings are given whole. Couplings that aren't listed change these sums markedly. In the model, parallel spins lie 29 meV per spin above this order, with the structure held.", "Cooled in UppASD, the model ends in another collinear order, 0.16 meV per spin below this order. That gain is 1.2% of the cooled state's energy. In that state the Co–Co pairs at 3.93 Å that are parallel in this order have a mean cosine of −1.00, and the Co–Co pairs at 4.16 Å that are opposed in this order have a mean cosine of 0.00.", "In a classical Monte Carlo (UppASD) the cooled state orders at 63 K, against 100 K in mean field. Since that state isn't the collinear order that was calculated, neither of its temperatures is given as a value. Couplings from small turns may not hold so far from the calculated order, so they suggest only that turning some spins would lower it. Moments this small change their size as they turn, which the model leaves out, so the temperatures may be wrong by a factor of two or more.", "The response is on a k-mesh of 864 points, with a smearing of 0.1 eV.", "A metal's distant couplings converge slowly. In our test on 142 metals of up to 16 atoms, by the force theorem, a k-mesh 1.5 times as fine, with the couplings faded out by 36 Å, changed the mean-field temperature by a median 1%. It changed those stiffnesses and magnon speeds that we would give as values by a median 3%, and one in ten by over 14%, and it reversed the order's stability against small turns in 9 of the metals.", "The remaining notes are on the crystal's structure and ground state.", "DFT often gives a metal weak moments that the real one lacks, so this one's may not be real."]}, "run_times": {"this_property": ["r²SCAN single point (7 atoms, 144 k-points, spin-polarised, light settings): 18 s on 4 vCPUs (AMD EPYC).", "r²SCAN single point with exchange couplings (7 atoms, 864 k-points, spin-polarised): 13 min on 16 vCPUs (Intel Xeon).", "UppASD, classical Heisenberg Monte Carlo temperature scan with the model's ground state (2 spins and 1,090 couplings per cell, supercells of some thousands of spins): 10 min on 2 vCPUs (Intel Xeon).", "Together these used 3.9 vCPU-hours."]}}